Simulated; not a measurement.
{"formula": "TiN", "space_group": "Fm-3m", "property": "dilute substitutional solute", "of": {"solute": "As"}, "method": {"name": "r²SCAN supercell, relaxed in a fixed cell and corrected for its strain", "program": "dft", "known_error": "In pure non-magnetic metals, plain r²SCAN missed 22 measured heats of solution by 0.13 eV on average and up to 0.5, 32 changes of volume by 0.6 Å³ and up to 3.8, with transition metals' the worst, and 18 bindings with a vacancy by 0.07 eV and up to 0.2, and all three heats at saturation were 0.3 to 0.7 eV too high; no compound was checked."}, "notes": ["One atom of As took the place of one of N or Ti in a supercell of 72 atoms that repeats every 9.5 Å, and the atoms were relaxed in the fixed cell. Each of two unlike sites was calculated.", "No site between the atoms was calculated. Each relaxation kept its starting symmetry, so a lower form with less would have been missed. Zero-point motion and the entropy of vibrations are left out."], "caution": "Some of these results are doubtful; see the notes after them.", "values": {"replaces": "N", "heat_of_solution_from_its_element_eV": 3.16, "chemical_potential_of_the_replaced_atom_for_that_heat_from_its_element_eV": -2.92, "heat_of_solution_at_saturation_eV": 4.31, "change_of_volume_Å3_per_solute_atom": 14.6, "strongest_binding_with_a_neighbouring_vacancy_that_is_not_rare_at_that_chemical_potential_eV": 0.15, "that_vacancy_is_of": "N"}, "structure": {"cell": {"a": 4.232}, "sites": [["Ti", "4a", 0, 0, 0], ["N", "4b", 0.5, 0.5, 0.5]], "relaxed_in": "r²SCAN", "starting_structure": "a measured one from the Crystallography Open Database"}, "ground_state": {"method": "r²SCAN", "program": "dft", "energy_above_hull_meV_per_atom": 0, "magnetic_order": "none"}, "notes_on_the_results": {"notes": ["Its heat of solution on N is 3.16 eV, counted from black As (space group Cmce, not its usual form). That is for the growth of the host that favours the solute most, with a chemical potential, counted from the element at 0 K, of −2.92 eV for N, in equilibrium with solid Ti₆N₅ from Alexandria. It would be 4.35 eV on Ti, in the growth that favours each. So those differences aren't site preferences. In a growth in which the host is poorest in N, the As prefers the site of N to that of Ti by 3.08 eV. In a growth in which the host is poorest in Ti, the As prefers the site of Ti to that of N by 0.70 eV. At saturation the heat on N is 4.31 eV, with chemical potentials, counted from the elements at 0 K, of −1.14 eV for As and −2.90 eV for N, in equilibrium with solid TiAs from the Materials Project. The higher that is, the less dissolves.", "Relaxing moves the nearest atoms: 6 Ti by 0.21 Å outwards on average. By the cell's stress and the host's bulk modulus, each atom of As would swell the crystal by 14.6 Å³, or 155% of a mean atom's volume. For the fixed cell's strain, 0.19 eV has been taken off its energy there. For so large a misfit, larger cells changed the heats by up to 0.2 eV in our tests. No moment was put on the solute.", "Its binding energy with a vacancy of N at 2.99 Å is 0.15 eV, so they attract. There the As, which is on N, moves 0.07 Å towards the empty site. With other neighbours it is 1.38 eV for Ti at 2.12 Å. Each is counted from the solute and the vacancy in cells of their own, with every cell corrected for its strain. A lone vacancy takes 0.13 eV on N and 2.06 eV on Ti, in the growth for which the heat of solution is given. A kind that takes over 0.3 eV more than the cheapest is rare, and its binding doesn't count."]}, "run_times": {"this_property": ["Choice of a supercell: 6 s on 16 vCPUs (Intel Xeon).", "r²SCAN single point, 3 runs (2 atoms, 7,776 k-points): 40 to 46 s each on 4 vCPUs (Intel Xeon), summing to 2.1 min.", "r²SCAN single point, 12 runs: from 21 s (72 atoms, 3×3×3 k-mesh, spin-polarised) to 6.0 min (71 atoms, 6×6×6 k-mesh) on 16 vCPUs (AMD EPYC), summing to 21 min.", "r²SCAN relaxation in a fixed cell, 12 runs (3×3×3 k-mesh): from 15 s (72 atoms, 4 steps) to 2.1 min (71 atoms, 7 steps) on 16 vCPUs (AMD EPYC), summing to 9.9 min.", "Together these used 8.4 vCPU-hours.", "Its runs, timed or not, include those on the perfect crystal, but not any shared ones behind its elements' energies and its competing phases."]}}